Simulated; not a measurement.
{"subject": "A step of wet etching: the In–O bond of InF₂(H₂O)–OIn(OH)₂(H₂O), attacked in water by HF, with 3 further water molecules", "context": "The cluster is a free molecule that stands for one site of In₂O₃, with no lattice to hold it. A metal starts with at most four neighbours here, fewer than it has in many solids, and so may react far more easily than its film. Its levels include its uptake of water, which is taken to be fast, so they aren't like for like with a nonmetal's. It can take up only the case's own few waters, which it shares with any second metal, so it may still have too few. The etchant is met in dilute HF. Clusters and etchants are crossed systematically, so this needn't be a workable etch, and one step's rate isn't a film's etch rate.", "cluster_smiles": "[OH][In]([OH])(<-[OH2])[O:2][In:1](<-[OH2])([F])[F]", "etchant_smiles": "[FH:3]", "numbered_atoms": "1 is the centre, 2 leaves it, and 3 or an atom like it attacks. Protons on N, O, S and halogens are free to move, so the names are of the starting forms.", "total_charge": 0, "method": {"search": "A learned potential (OrbMol-v2), with a correction for the solvent that we fitted to DFT, searched at random for the complexes, intermediates and saddles, with protons passing directly or by way of the other molecules. It kept only paths on which the named etchant breaks the named bond, though a water may bind the centre too, and which leave the cluster's other bonds whole. So an attack by another of the molecules, on another bond or on a capping group may be faster. It also left out structures with a further bridge to a metal, which can be much lower. Most of that search ran on a quicker network that we taught to copy the potential, which then refined the lowest. A second search tried more of the waters on each metal, and other ways of sharing them and their protons, at the minima and saddles of the likelier paths, and a third did so again at those that then seemed to decide the barrier. DFT converged those that seemed clearly lower, and ωB97M-V chose among them. B3LYP-D4 binds each of a metal's ligands about 10 kJ/mol more weakly than ωB97M-V. That, and its liking for H₃O⁺, were then allowed for in choosing those forms, the paths and the side wells. All structures are closed shells, so no path by way of radicals, or of the solid's own electrons and holes, was searched.", "structures_and_vibrations": "B3LYP-D4 in PySCF, in a C-PCM continuum of water with SMD's radii (but at least 2 Å for metals), then converged the lowest candidates, followed each saddle downhill to both its ends by relaxations in short steps, and gave the vibrations, by differences of its forces. Its basis is def2-SVP on H to F, and def2-TZVP on heavier atoms without the main groups' f functions, with diffuse functions on N, chalcogens and halogens. Every structure, vibration and energy here is from DFT or beyond. ", "energies": "Final energies are single points by PySCF, in the def2-TZVPD basis with density fitting, in SMD's continuum of water at 25 °C, with SMD18's radii for Br and I and at least 2 Å for each metal. Elements past Kr have def2's scalar-relativistic core potentials, and there is no other relativity, no spin–orbit coupling and no counterpoise correction. The second continuum is C-PCM, with 1.2 times the van der Waals radii (1.32 Å for H, and at least 2.4 Å for metals) and no surface tensions. The values in a vacuum are on the same structures. There most ions with two or more negative charges don't bind their last electrons, which only the basis holds in. CCSD(T) is a composite estimate of its basis limit in a vacuum, with ωB97M-V's solvation energy added: Hartree–Fock in quadruple zeta, MP2's correlation extrapolated from triple and quadruple zeta (both by PySCF), and Psi4's DLPNO-CCSD(T) less its local MP2 in triple zeta, with its normal cut-offs, but for a tight one on pairs and looser ones on triples. The bases are jun-cc-pV(n+d)Z for H, B to F and Al to Cl, cc-pwCVnZ for the d block, and aug-cc-pwCVnZ less its highest diffuse shell for the heavier p block, with core potentials from Cu on. The d block's outer cores and the heavier p block's d shells are correlated, and other cores are frozen. On 14 small reactions of ours, the local approximation was 0.014 eV (0.6% of their mean size) from canonical CCSD(T) on average, and at most 0.04 eV (3%), and bound every complex a little too weakly.", "charges_and_bond_orders": "Charges, Wiberg's bond orders (both in intrinsic atomic orbitals) and frontier levels are ωB97M-V's in SMD. Atoms are numbered by their lines in that point's own structure, and angles are in degrees.", "free_energies": "A free energy adds to each method's energy the zero-point and thermal terms of a rigid rotor and harmonic oscillator, with Grimme's free-rotor entropy for soft modes, at 1 mol/L. Each state is the lowest arrangement that was found for it, with no symmetry number or entropy of conformers, so values are for one bond. Changes of conformer and of hydrogen bonds, the moves of protons away from an intermediate's centre or within the reactants' and products' complexes, and a metal's uptake of water are all taken to be fast.", "barriers_and_rates": "The barrier is the largest rise in free energy along the path, from the separate reactants, their complex, or any intermediate that is reached before that rise's top. B3LYP-D4, with estimated thermal terms, judges which minima off the path are so reached. But where such a minimum seemed deep enough to raise the barrier, and its way in lay within about 30 kJ/mol of that top, ωB97M-V at 25 °C settles it for all methods. Every method's barrier is along the path that is lowest by ωB97M-V, which needn't be its own lowest. Rates are Eyring's, with no tunnelling or recrossing. The continuum is that of pure water at 25 °C at every temperature, which is a rough stand-in for a hot or concentrated bath, and its own entropy is counted in the energy. Bringing molecules together costs a gas's entropy here, so a barrier from the separate reactants probably grows too fast with temperature, by roughly 15 kJ/mol in 100 K, and these rates give no reliable activation energy."}, "known_errors": "These calculations missed their check against measurements, in every method. On 31 measured rates of molecules in water, ωB97M-V's barriers are 13 kJ/mol (17%) off on average, which is over a hundredfold in rate. It orders 49 of 53 clearly different pairs of molecules' rates rightly, but its differences are about as far off as the measured ones are large. Against 19 etch rates of Si, Ge and their compounds, each taken as one site's barrier, it's 27 kJ/mol (30%) off, and orders only 16 of 21 clear pairs rightly, so it doesn't predict selectivities. Its 22 activation energies are 30 kJ/mol (51%) too low on average. No molecule tested an oxidation, fluoride's attack on Si, or any bond of Si or Ge but Si–O, and nothing tested HfO₂, ZrO₂, a low-k film or any III–V compound but AlN. For metals, ωB97M-V's barriers are 15 kJ/mol (29%) too low on average for eight exchanges on dissolved Al and Ga. Against nine etch rates of metals' oxides they are 44 (54%) too low, and order only 8 of 14 clear pairs rightly. In our own tests, three new searches in place of the one, with an earlier and less thorough way of following them up, moved 102 barriers by 4 kJ/mol (6%) on average, 13 of them by over 10, and by at most 26. Converging and vibrating the structures again in a triple-zeta basis on every atom moved 21 smaller cases' barriers by 1.2 kJ/mol (1.4%) on average, and by at most 4. The forces leave out the grid's response. Adding it, on a finer grid, moved 34 structures' free energies by 0.3 kJ/mol on average (0.4% of a typical barrier), and by at most 3.", "separate_reactants": {"about": "The zero of every level is the cluster alone at 1 mol/L, and the etchant together with its waters at 1 mol/L, each in the continuum. The cluster's form has OH(In) and OH(In)(In) in place of the named form's O(In)(In) and OH₂(In), since none was found that is clearly lower by ωB97M-V. Its metal has taken up no more water there, so the other levels include any that it then binds.", "cluster": {"centre": "In6", "centre's_charge": 1.76, "centre's_neighbours": [{"atoms": "In6–O5", "group": "OH(In), which leaves", "length_ang": 2.104, "bond_order": 0.42, "charge": -0.9, "hydrogen_bonds_accepted": 0}, {"atoms": "In6–O7", "group": "OH", "length_ang": 2.055, "bond_order": 0.54, "charge": -0.9, "hydrogen_bonds_accepted": 1, "angle_from_the_leaving_atom": 103}, {"atoms": "In6–F8", "group": "F", "length_ang": 2.02, "bond_order": 0.5, "charge": -0.69, "hydrogen_bonds_accepted": 0, "angle_from_the_leaving_atom": 108}, {"atoms": "In6–F9", "group": "F", "length_ang": 2.02, "bond_order": 0.49, "charge": -0.69, "hydrogen_bonds_accepted": 0, "angle_from_the_leaving_atom": 108}], "highest_filled_eV": -10.895, "lowest_empty_eV": -0.275, "imaginary_modes_counted_as_real_per_cm": ["20i"]}, "etchant_with_its_waters": {"molecules": "HF + 3 H₂O", "highest_filled_eV": -11.694}}, "mechanism": "binding first: the metal takes a new group, beside its waters or in place of one, and the bond breaks afterwards", "lowest_path_found": [{"point": "the reactants' complex", "molecules": "In₂H₁₃O₈F₂⁺ + F⁻", "free_energy_at_25_C_kJ_per_mol": {"ωB97M-V": -86.4, "PBE0-D3(BJ)": -67.7, "r²SCAN-D4": -96.6, "LC-ωPBE-D3(BJ)": -74.7, "ωB97M-V in C-PCM": -105.6}, "energy_without_thermal_terms_by_ωB97M-V_kJ_per_mol": -170.4, "centre": "In6", "centre's_charge": 1.65, "centre's_neighbours": [{"atoms": "In6–O5", "group": "OH(In), which leaves", "length_ang": 2.159, "bond_order": 0.37, "charge": -0.9, "hydrogen_bonds_accepted": 0}, {"atoms": "In6–O7", "group": "OH₂", "length_ang": 2.231, "bond_order": 0.32, "charge": -0.77, "hydrogen_bonds_accepted": 0, "angle_from_the_leaving_atom": 92}, {"atoms": "In6–F8", "group": "F", "length_ang": 2.097, "bond_order": 0.38, "charge": -0.67, "hydrogen_bonds_accepted": 1, "angle_from_the_leaving_atom": 88}, {"atoms": "In6–F9", "group": "F", "length_ang": 2.048, "bond_order": 0.46, "charge": -0.71, "hydrogen_bonds_accepted": 0, "angle_from_the_leaving_atom": 172}, {"atoms": "In6–O11", "group": "OH₂", "length_ang": 2.261, "bond_order": 0.28, "charge": -0.75, "hydrogen_bonds_accepted": 0, "angle_from_the_leaving_atom": 84}, {"atoms": "In6–O12", "group": "OH₂", "length_ang": 2.277, "bond_order": 0.27, "charge": -0.71, "hydrogen_bonds_accepted": 0, "angle_from_the_leaving_atom": 86}]}, {"point": "saddle 1", "what": "Between the two ends of its descents, In6–F10 forms.", "unstable_mode_per_cm": "94i", "that_mode_mostly_changes": ["In6–F10"], "free_energy_at_25_C_kJ_per_mol": {"ωB97M-V": -52.6, "PBE0-D3(BJ)": -27.0, "r²SCAN-D4": -62.2, "LC-ωPBE-D3(BJ)": -36.3, "ωB97M-V in C-PCM": -77.0}, "energy_without_thermal_terms_by_ωB97M-V_kJ_per_mol": -138.0, "centre": "In6", "centre's_charge": 1.64, "centre's_neighbours": [{"atoms": "In6–O5", "group": "OH(In), which leaves", "length_ang": 2.15, "bond_order": 0.38, "charge": -0.89, "hydrogen_bonds_accepted": 0}, {"atoms": "In6–O7", "group": "OH₂", "length_ang": 2.28, "bond_order": 0.27, "charge": -0.73, "hydrogen_bonds_accepted": 0, "angle_from_the_leaving_atom": 84}, {"atoms": "In6–F8", "group": "F", "length_ang": 2.054, "bond_order": 0.45, "charge": -0.72, "hydrogen_bonds_accepted": 0, "angle_from_the_leaving_atom": 99}, {"atoms": "In6–F9", "group": "F", "length_ang": 2.06, "bond_order": 0.45, "charge": -0.72, "hydrogen_bonds_accepted": 0, "angle_from_the_leaving_atom": 161}, {"atoms": "In6–F10", "group": "F", "length_ang": 2.746, "bond_order": 0.11, "charge": -0.68, "hydrogen_bonds_accepted": 3, "angle_from_the_leaving_atom": 77}, {"atoms": "In6–O11", "group": "OH", "length_ang": 2.119, "bond_order": 0.45, "charge": -0.91, "hydrogen_bonds_accepted": 2, "angle_from_the_leaving_atom": 86}]}, {"point": "intermediate 1", "what": "an intermediate with the bond whole, and a new group other than water on the metal", "molecules": "In₂H₁₁O₇F₃ + H₂O", "free_energy_at_25_C_kJ_per_mol": {"ωB97M-V": -103.8, "PBE0-D3(BJ)": -83.7, "r²SCAN-D4": -112.2, "LC-ωPBE-D3(BJ)": -92.5, "ωB97M-V in C-PCM": -126.7}, "energy_without_thermal_terms_by_ωB97M-V_kJ_per_mol": -177.3, "centre": "In6", "centre's_charge": 1.65, "centre's_neighbours": [{"atoms": "In6–O5", "group": "OH(In), which leaves", "length_ang": 2.164, "bond_order": 0.37, "charge": -0.9, "hydrogen_bonds_accepted": 0}, {"atoms": "In6–O7", "group": "OH₂", "length_ang": 2.291, "bond_order": 0.26, "charge": -0.71, "hydrogen_bonds_accepted": 0, "angle_from_the_leaving_atom": 86}, {"atoms": "In6–F8", "group": "F", "length_ang": 2.058, "bond_order": 0.45, "charge": -0.72, "hydrogen_bonds_accepted": 0, "angle_from_the_leaving_atom": 173}, {"atoms": "In6–F9", "group": "F", "length_ang": 2.1, "bond_order": 0.38, "charge": -0.68, "hydrogen_bonds_accepted": 1, "angle_from_the_leaving_atom": 88}, {"atoms": "In6–F10", "group": "F", "length_ang": 2.114, "bond_order": 0.36, "charge": -0.67, "hydrogen_bonds_accepted": 1, "angle_from_the_leaving_atom": 86}, {"atoms": "In6–O11", "group": "OH₂", "length_ang": 2.23, "bond_order": 0.31, "charge": -0.75, "hydrogen_bonds_accepted": 0, "angle_from_the_leaving_atom": 96}]}, {"point": "saddle 2", "what": "Between the two ends of its descents, In6–O5 breaks and H17 moves from O7 to O4.", "unstable_mode_per_cm": "99i", "that_mode_mostly_changes": ["O5–In6"], "free_energy_at_25_C_kJ_per_mol": {"ωB97M-V": -52.7, "PBE0-D3(BJ)": -40.9, "r²SCAN-D4": -66.6, "LC-ωPBE-D3(BJ)": -44.4, "ωB97M-V in C-PCM": -69.7}, "energy_without_thermal_terms_by_ωB97M-V_kJ_per_mol": -128.2, "centre": "In6", "centre's_charge": 1.67, "centre's_neighbours": [{"atoms": "In6–O5", "group": "OH(In), which leaves", "length_ang": 3.021, "bond_order": 0.07, "charge": -0.9, "hydrogen_bonds_accepted": 1}, {"atoms": "In6–O7", "group": "OH", "length_ang": 2.092, "bond_order": 0.49, "charge": -0.89, "hydrogen_bonds_accepted": 1, "angle_from_the_leaving_atom": 95}, {"atoms": "In6–F8", "group": "F", "length_ang": 2.042, "bond_order": 0.47, "charge": -0.71, "hydrogen_bonds_accepted": 0, "angle_from_the_leaving_atom": 154}, {"atoms": "In6–F9", "group": "F", "length_ang": 2.104, "bond_order": 0.37, "charge": -0.67, "hydrogen_bonds_accepted": 1, "angle_from_the_leaving_atom": 85}, {"atoms": "In6–F10", "group": "F", "length_ang": 2.088, "bond_order": 0.39, "charge": -0.68, "hydrogen_bonds_accepted": 1, "angle_from_the_leaving_atom": 75}, {"atoms": "In6–O11", "group": "OH₂", "length_ang": 2.229, "bond_order": 0.3, "charge": -0.74, "hydrogen_bonds_accepted": 0, "angle_from_the_leaving_atom": 55}], "other_changing_bonds": [{"atoms": "O4–H17", "length_ang": 1.059, "bond_order": 0.59}, {"atoms": "O7–H17", "length_ang": 1.436, "bond_order": 0.24}]}, {"point": "the products' complex", "molecules": "InH₆O₃F₃ + InH₇O₅", "free_energy_at_25_C_kJ_per_mol": {"ωB97M-V": -71.8, "PBE0-D3(BJ)": -53.8, "r²SCAN-D4": -80.5, "LC-ωPBE-D3(BJ)": -63.2, "ωB97M-V in C-PCM": -97.6}, "energy_without_thermal_terms_by_ωB97M-V_kJ_per_mol": -135.6, "centre": "In6", "centre's_charge": 1.66, "centre's_neighbours": [{"atoms": "In6–O5", "group": "OH₂(In), which leaves", "length_ang": 4.089, "bond_order": 0, "charge": -0.74, "hydrogen_bonds_accepted": 0}, {"atoms": "In6–O7", "group": "OH₂", "length_ang": 2.211, "bond_order": 0.32, "charge": -0.76, "hydrogen_bonds_accepted": 0}, {"atoms": "In6–F8", "group": "F", "length_ang": 2.063, "bond_order": 0.44, "charge": -0.73, "hydrogen_bonds_accepted": 0}, {"atoms": "In6–F9", "group": "F", "length_ang": 2.101, "bond_order": 0.37, "charge": -0.66, "hydrogen_bonds_accepted": 1}, {"atoms": "In6–F10", "group": "F", "length_ang": 2.067, "bond_order": 0.43, "charge": -0.73, "hydrogen_bonds_accepted": 0}, {"atoms": "In6–O11", "group": "OH₂", "length_ang": 2.211, "bond_order": 0.31, "charge": -0.76, "hydrogen_bonds_accepted": 0}, {"atoms": "In6–O13", "group": "OH₂", "length_ang": 2.303, "bond_order": 0.25, "charge": -0.72, "hydrogen_bonds_accepted": 0}], "imaginary_modes_counted_as_real_per_cm": ["48i"]}], "barrier": {"at_25_C_kJ_per_mol": {"ωB97M-V": 51.1, "PBE0-D3(BJ)": 42.8, "r²SCAN-D4": 45.6, "LC-ωPBE-D3(BJ)": 48.1, "ωB97M-V in C-PCM": 57.1}, "range_over_the_methods_kJ_per_mol": 14.3, "that_range_as_percent_of_ωB97M-V's_barrier": 28, "by_ωB97M-V_it_runs": "from intermediate 1 to saddle 2", "its_parts_by_ωB97M-V_kJ_per_mol": {"energy_in_a_vacuum": 53.8, "the_continuum": -4.6, "zero_point_energy": -2.0, "thermal_enthalpy": -3.5, "minus_T_times_entropy": 7.4}, "the_same_rise_by_the_structures'_B3LYP-D4_kJ_per_mol": 45.4}, "rates": [{"celsius": 25, "barrier_by_ωB97M-V_kJ_per_mol": 51.1, "log10_of_the_rate_per_second_with_1_mol_per_L_of_etchant": {"ωB97M-V": 3.8, "PBE0-D3(BJ)": 5.3, "r²SCAN-D4": 4.8, "LC-ωPBE-D3(BJ)": 4.4, "ωB97M-V in C-PCM": 2.8}}, {"celsius": 80, "barrier_by_ωB97M-V_kJ_per_mol": 52.5, "log10_of_the_rate_per_second_with_1_mol_per_L_of_etchant": {"ωB97M-V": 5.1, "PBE0-D3(BJ)": 6.3, "r²SCAN-D4": 5.9, "LC-ωPBE-D3(BJ)": 5.5, "ωB97M-V in C-PCM": 4.2}}], "net_reaction": {"about": "That bond's reaction with the neutral reagent, between separate molecules in the continuum with no explicit water, each at 1 mol/L but for water, which is pure. The form of [OH][In]([OH])(<-[OH2])[O][In](<-[OH2])([F])[F] that is used has OH(In) and OH(In)(In) in place of the named form's O(In)(In) and OH₂(In), since none was found that is clearly lower by ωB97M-V. Against eight measured equilibria, ωB97M-V's net reactions are 28 kJ/mol (109%) too favourable for the four in which HF replaces a borate's OH, and 6 (47%) off on average for the rest. Against the NBS tables (Wagman et al., J. Phys. Chem. Ref. Data 11, Suppl. 2, 1982), ωB97M-V in SMD hydrates a lone HF 14 kJ/mol (43%) too weakly, and a water 4 kJ/mol (16%) too strongly, which by itself makes the side with HF too high.", "smiles": "F + [OH][In]([OH])(<-[OH2])[O][In](<-[OH2])([F])[F] >> [OH2]->[In]([F])([F])[F] + [OH][In]([OH])([OH])<-[OH2]", "free_energy_at_25_C_kJ_per_mol": {"ωB97M-V": 7.0, "PBE0-D3(BJ)": 13.2, "r²SCAN-D4": 9.7, "LC-ωPBE-D3(BJ)": 8.3, "CCSD(T)": 10.3, "ωB97M-V in C-PCM": 17.5}, "energy_without_thermal_terms_by_ωB97M-V_kJ_per_mol": 27.7}, "other_saddles_or_held_points": {"about": "These are the structures' own B3LYP-D4 energies, with no thermal terms, above the reactants' complex. None is on the paths above.", "list": [{"between": ["intermediate 1", "an intermediate with the bond whole, and a new group other than water on the metal"], "is_a_saddle": true, "energy_kJ_per_mol": 46.9, "changing_bonds_ang": ["O–H 1.73", "O–H 1.27", "O–H 1.16"]}, {"between": ["the products' complex", "an intermediate with the bond whole, and a new group other than water on the metal"], "is_a_saddle": true, "energy_kJ_per_mol": 48.0, "changing_bonds_ang": ["O–In 2.77"]}]}, "starts_in_the_search": 11841, "series": ["MF₂(H₂O)–OM(OH)₂(H₂O), in which what changes is the element M", "InF₂(H₂O)–OIn(OH)₂(H₂O) with each etchant"], "structures_ang": {"the separate cluster": ["O 1.455 0.121 -2.540", "In 1.327 -0.448 -0.591", "O -0.457 -1.695 -0.460", "O 2.696 -1.339 0.618", "O 0.525 1.261 0.388", "In -1.472 1.503 1.004", "O -2.340 -0.294 0.511", "F -2.217 3.145 0.092", "F -1.458 1.892 2.985", "H 1.943 -0.552 -3.041", "H -0.334 -2.479 0.102", "H 1.163 1.693 0.980", "H 3.524 -1.465 0.128", "H -1.268 -1.174 -0.079", "H -3.086 -0.170 -0.097"], "the reactants' complex": ["O -2.196 0.154 1.423", "In -1.540 1.262 -0.211", "O -0.211 2.489 1.153", "O -2.484 -0.374 -1.531", "O 0.288 0.444 -0.947", "In 0.941 -1.480 -0.217", "O 0.039 -1.126 1.793", "F -0.819 -2.307 -1.001", "F 1.772 -3.276 0.309", "F 1.467 0.999 2.335", "O 2.717 -0.323 0.573", "O 2.062 -1.684 -2.188", "O -2.484 2.768 -1.215", "H -2.953 -0.397 1.171", "H -0.700 2.984 1.829", "H -1.904 -1.179 -1.410", "H -2.456 -0.163 -2.479", "H -0.896 -0.740 1.695", "H 0.465 1.914 1.651", "H 0.558 -0.362 2.173", "H 2.349 0.268 1.309", "H 1.008 1.091 -0.882", "H 2.061 -2.584 -2.558", "H -2.181 3.622 -0.870", "H 3.392 -0.888 0.982", "H 1.706 -1.112 -2.889"], "saddle 1": ["O 1.362 -0.844 -1.198", "In 1.177 1.002 0.149", "O 0.275 1.992 -1.677", "O 3.116 1.651 -0.032", "O -0.902 0.633 0.533", "In -2.014 -0.869 -0.531", "O -2.239 -1.839 1.520", "F -3.860 0.032 -0.507", "F -2.540 -2.692 -1.333", "F 0.065 -2.299 0.553", "O -1.000 -0.203 -2.268", "O 1.421 -0.521 1.826", "O 0.879 2.817 1.500", "H 1.019 -1.584 -0.629", "H 0.935 2.226 -2.350", "H 3.600 1.040 -0.608", "H -1.345 -2.268 1.462", "H -2.892 -2.559 1.543", "H -0.296 1.260 -2.078", "H 0.181 2.714 2.169", "H -1.435 -0.481 -3.088", "H -1.066 0.567 1.487", "H 2.339 -0.811 1.957", "H 0.918 -1.318 1.473", "H 0.626 -0.727 -1.860", "H 1.678 3.081 1.988"], "intermediate 1": ["O 1.745 -0.992 -1.403", "In 1.851 0.298 0.225", "O 1.627 2.094 -1.145", "O 3.493 1.155 1.091", "O -0.143 0.622 0.890", "In -1.740 -0.747 0.383", "O -2.844 0.118 2.195", "F -3.366 -1.983 0.133", "F -2.552 0.772 -0.817", "F -0.739 -2.151 1.607", "O -0.737 -1.596 -1.418", "O 1.734 -1.485 1.635", "O -0.773 2.079 -2.244", "H 1.995 -0.533 -2.220", "H 0.710 2.112 -1.561", "H 3.760 0.631 1.861", "H -2.245 0.432 2.893", "H -3.447 -0.508 2.630", "H 1.740 2.946 -0.693", "H -0.742 1.637 -3.106", "H -0.816 -2.562 -1.467", "H -0.415 1.531 0.688", "H 2.293 -2.231 1.364", "H 0.788 -1.829 1.656", "H 0.271 -1.383 -1.461", "H -1.447 1.575 -1.716"], "saddle 2": ["O 0.146 2.078 -3.189", "In 0.046 0.924 -1.509", "O 0.178 -1.119 -2.461", "O -1.980 0.357 -0.952", "O 1.506 0.336 -0.169", "In -0.141 -0.256 2.294", "O -1.838 -0.850 1.226", "F -0.414 -0.483 4.305", "F -0.790 1.737 2.109", "F 0.862 -2.040 1.880", "O 1.898 0.644 2.314", "O -0.197 2.730 -0.174", "O 0.630 -2.928 -0.598", "H 0.204 1.509 -3.972", "H -0.629 -1.377 -2.934", "H -2.553 1.130 -0.816", "H -1.957 -0.164 -0.030", "H -1.809 -1.805 1.055", "H 1.430 -3.444 -0.779", "H 0.338 -1.827 -1.760", "H 1.905 1.562 2.634", "H 1.825 -0.556 -0.380", "H -0.894 3.338 -0.467", "H -0.460 2.413 0.743", "H 1.958 0.682 1.301", "H 0.737 -2.590 0.329"], "the products' complex": ["O 3.724 -1.936 0.487", "In 1.937 -1.105 -0.085", "O 2.009 -2.230 -2.137", "O 0.090 -1.960 0.348", "O 1.787 -0.032 1.902", "In -1.684 1.740 0.663", "O -1.829 -0.441 0.990", "F -1.733 3.730 0.122", "F 0.162 1.902 1.654", "F -2.810 2.006 2.376", "O -0.716 1.254 -1.264", "O 1.749 0.640 -1.211", "O -3.610 1.441 -0.564", "H 4.131 -2.380 -0.272", "H 1.997 -3.199 -2.052", "H -0.192 -2.544 -0.373", "H -1.029 -1.047 0.717", "H -2.051 -0.669 1.906", "H 1.261 -2.015 -2.719", "H -4.125 0.670 -0.271", "H 0.292 1.014 -1.234", "H 2.636 0.327 2.203", "H -4.222 2.195 -0.515", "H 2.228 1.366 -0.781", "H -1.159 0.524 -1.726", "H 1.155 0.750 1.836"]}, "run_times": ["search by a learned potential (OrbMol-v2) plus a model of solvation (26 atoms): 1,089 s on 32 vCPUs (AMD EPYC).", "convergence of saddles, with the descents to their ends, by B3LYP-D4 in C-PCM water, in PySCF, 7 runs (26 atoms): 491 to 838 s each on 16 vCPUs (AMD EPYC, Intel Xeon).", "relaxation of the lowest candidates by B3LYP-D4 in C-PCM water, in PySCF, 5 runs (26 atoms): 301 to 696 s each on 16 vCPUs (AMD EPYC).", "search by a learned potential (OrbMol-v2) plus a model of solvation, 7 runs (11 to 26 atoms): 68 to 1,690 s each on 16 vCPUs (AMD EPYC, Intel Xeon).", "vibrations by B3LYP-D4 in C-PCM water, in PySCF, 7 runs (26 atoms): 491 to 879 s each on 32 vCPUs (AMD EPYC, Intel Xeon).", "def2-TZVPD single points in PySCF, in four functionals in SMD water, and in ωB97M-V also in C-PCM and a vacuum, 11 runs (26 atoms): 694 to 1,073 s each on 8 vCPUs (AMD EPYC, Intel Xeon).", "relaxation of the lowest candidates by B3LYP-D4 in C-PCM water, in PySCF, 3 runs (15 atoms): 121 to 357 s each on 8 vCPUs (AMD EPYC, Intel Xeon).", "vibrations by B3LYP-D4 in C-PCM water, in PySCF, 2 runs (15 atoms): 241 to 536 s each on 16 vCPUs (AMD EPYC).", "def2-TZVPD single points in PySCF, in four functionals in SMD water, and in ωB97M-V also in C-PCM and a vacuum, 7 runs (2 to 15 atoms): 11 to 507 s each on 4 vCPUs (AMD EPYC, Intel Xeon).", "relaxation of the lowest candidates by B3LYP-D4 in C-PCM water, in PySCF, 8 runs (2 to 11 atoms): 12 to 154 s each on 4 vCPUs (AMD EPYC, Intel Xeon).", "vibrations by B3LYP-D4 in C-PCM water, in PySCF, 5 runs (2 to 11 atoms): 7 to 196 s each on 4 vCPUs (AMD EPYC, Intel Xeon).", "search by a learned potential (OrbMol-v2) plus a model of solvation, 3 runs (2 to 10 atoms): 11 to 211 s each on 4 vCPUs (AMD EPYC)."]}